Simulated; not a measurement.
{"formula": "BiSb3Te6", "space_group": "P2_1/m", "property": "band gap", "method": {"name": "HSE06, without phonons or spin–orbit coupling, but for the values that name the coupling", "program": "dft", "known_error": "In our tests on 56 compounds of Tl, Pb or Bi, HSE06 without spin–orbit coupling missed the measured gap by 0.5 eV on average, and was usually too wide."}, "notes": ["HSE06's band edges were sought on its k-mesh, at points where the ground state's bands lie at or near their edges, and where its own levels pointed to a narrower gap. So a place that symmetry doesn't fix is usually taken from those bands, and is only rough.", "The change that spin–orbit coupling makes to the gap is from HSE06 made self-consistent with it.", "The gap with the coupling is the one to compare with measurement.", "In our tests on 16 gaps under 4 eV, HSE06 with the coupling was 0.2 eV narrower than measured on average, and it can be 1 eV narrower in an ionic crystal.", "Coordinates of k are in the reciprocal axes of the conventional cell."], "caution": "Some of these results are doubtful; see the notes after them.", "structure": {"cell": {"a": 12.607, "b": 4.279, "c": 13.454, "beta": 106.85}, "sites": [["Bi", "2e", 0.1698, 0.25, 0.4765], ["Sb", "2e", 0.3565, 0.25, 0.9419], ["Sb", "2e", 0.5819, 0.25, 0.6393], ["Sb", "2e", 0.9349, 0.25, 0.1613], ["Te", "2e", 0.1313, 0.25, 0.9904], ["Te", "2e", 0.2493, 0.25, 0.2864], ["Te", "2e", 0.5726, 0.25, 0.8914], ["Te", "2e", 0.6163, 0.25, 0.4386], ["Te", "2e", 0.7408, 0.25, 0.226], ["Te", "2e", 0.9927, 0.25, 0.6297]], "relaxed_in": "r²SCAN+rVV10", "starting_structure": "a calculated one from the Alexandria database"}, "values": {"band_gap_eV": 0.61, "gap_type": "indirect", "valence_top_at": "near k = (0.5, 0.15, −0.5)", "conduction_bottom_at": "near k = (0.07, 0, −0.3)", "least_direct_gap_eV": 0.86, "least_direct_gap_at": "near k = (0.48, 0, −0.35)", "band_gap_with_spin_orbit_eV": 0.18, "least_direct_gap_with_spin_orbit_eV": 0.32}, "measured": ["Measured on Bi(SbTe2)3 (alloy, R-3m): band gap 0.17 eV (FTIR absorption edge)."], "ground_state": {"method": "r²SCAN+rVV10", "program": "dft", "energy_above_hull_meV_per_atom": 38, "band_gap_eV": 0.42, "band_gap_with_spin_orbit_eV": 0.0, "magnetic_order": "none"}, "notes_on_the_results": {"notes": ["In so narrow a gap the coupling may have inverted the bands, which this calculation doesn't check.", "The remaining notes are on the crystal's structure and ground state.", "The crystal lies 38 meV per atom above another structure of this formula, one from the Materials Project in space group Cm."]}, "run_times": {"this_property": ["HSE06 single point with band energies, 2 runs (20 atoms): 72 s (18 k-points, bands at 8 k-points) and 92 s (15 k-points, bands at 9 k-points) on 32 vCPUs (AMD EPYC).", "HSE06 single point with band energies (20 atoms, 8 k-points, bands at 8 k-points): 74 s on 16 vCPUs (AMD EPYC).", "HSE06+SOC single point with band energies, 3 runs (20 atoms, 15 k-points): from 15 min (bands at 4 k-points) to 33 min (bands at 7 k-points) on 8 vCPUs (AMD EPYC), summing to 78 min.", "Together these used 12 vCPU-hours."]}}